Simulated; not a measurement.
{"formula": "RaFeF6", "space_group": "C2/m", "property": "effective masses", "method": {"name": "r²SCAN+U without spin–orbit coupling or phonons, as the bare bands' conductivity masses, averaged over each edge's carriers at 300 K", "program": "The DFT code and BoltzTraP2 26.3.1", "known_error": "We have no test on magnets, whose masses depend strongly on the functional and the U."}, "notes": ["A carrier's mass is the harmonic mean over directions.", "The distance to the next band is the least at one k-point, among the states within 0.1 eV of the edge.", "A density-of-states mass is that of one band with both spins which would hold as many carriers.", "The moments are held in their order, which a real crystal may have lost at 300 K. Another order, even of nearly the same energy, can halve or double a heavy mass.", "These masses can depend strongly on the U, and with the same U two codes differed by a quarter in one of our tests. Real carriers in such a crystal may hop as small polarons, which are left out.", "Coordinates of k are in the reciprocal axes of the conventional cell.", "The remaining notes are on the crystal's structure and ground state.", "Nearly all the compounds of Ra from which the hull is built are copies of like elements' compounds, so a missing competing phase is likelier than usual.", "In our tests on five chlorides and bromides, the gap in r²SCAN with a U was up to 1.5 eV too narrow. We have tested no fluoride, whose gap may be several eV too narrow.", "r²SCAN+U can choose the wrong magnetic order, or give one to a crystal that really has none.", "With a U, an order of the d orbitals can distort a crystal far more than it really does."], "caution": "Some of these results are doubtful; see the notes after them.", "values": {"electron_mass_mₑ": 2.9, "electron_masses_by_direction_mₑ": {"at 18° from a": 1.4, "along b": 5.5, "at 18° from the normal to the ab plane": 7.1}, "electron_density_of_states_mass_mₑ": 2.8, "effective_density_of_conduction_states_at_300_K_per_cm3": 1.2e+20, "conduction_bottom_at": "zone-boundary point k = (0, 1, 0)", "distance_to_the_next_conduction_band_of_its_spin_eV": "over 5", "distance_to_the_conduction_bottom_of_the_other_spin_eV": 1.86, "hole_mass_mₑ": 2.5, "hole_masses_by_direction_mₑ": {"along b": 1.6, "at 14° from the normal to the ab plane": 1.9, "at 14° from a": 43}, "hole_density_of_states_mass_mₑ": 2.9, "effective_density_of_valence_states_at_300_K_per_cm3": 1.2e+20, "valence_top_at": "zone-boundary point k = (0, 0, 0.5)", "distance_to_the_next_valence_band_of_its_spin_eV": 1.15, "distance_to_the_valence_top_of_the_other_spin_eV": 0.95}, "structure": {"cell": {"a": 6.338, "b": 7.364, "c": 5.201, "beta": 102.37}, "sites": [["Ra", "2a", 0, 0, 0], ["Fe", "2d", 0, 0.5, 0.5], ["F", "4i", 0.2387, 0, 0.5665], ["F", "8j", 0.096, 0.3243, 0.7619]], "relaxed_in": "r²SCAN+U (U = 2.5 eV on Fe)", "starting_structure": "a guess, made by putting other elements into another crystal's structure, with its cell estimated from like compounds, by learned potentials and a fit to DFT's volumes"}, "ground_state": {"method": "r²SCAN+U", "program": "dft", "energy_above_hull_meV_per_atom": 0, "magnetic_order": "ferromagnetic", "kind_of_order_is_decided_in_this_method": false}, "notes_on_the_results": {"notes": ["Electrons, whose edge lies at the zone-boundary point k = (0, 1, 0): 1.41 mₑ at 18° from a, 5.55 along b and 7.08 at 18° from the normal to the ab plane, with a harmonic mean of 2.91. Their density-of-states mass, that of one band with both spins which would hold as many carriers as all their valleys do, is 2.78 mₑ. At the edge's own wavevector, the next band of its spin lies 8.57 eV higher. Among the states within 0.1 eV of the edge, that vertical distance falls to about 6.92 eV. The other spin's edge lies about 1.86 eV higher.", "The gap of these bands, 0.47 eV, is well under HSE06's, 1.93, but HSE06 can overstate the gaps of such compounds, so either may be the nearer.", "The real crystal may be a metal, without these band edges.", "The remaining notes are on the crystal's structure and ground state.", "The crystal's relaxation began in space group R-3m with 8 atoms in the primitive cell, and didn't keep that symmetry.", "The magnetic order is undecided, since the lowest states are too close to rank with confidence."]}, "run_times": {"this_property": ["r²SCAN+U single point with band energies, 5 runs (8 atoms, 360 k-points, spin-polarised): from 18 s (bands at 262 k-points) to 38 s (bands at 130 k-points) on 16 vCPUs, summing to 2.2 min.", "BoltzTraP2, band interpolation and Boltzmann transport (8 atoms, 2 bands, 654 irreducible k-points): 8 s on 4 vCPUs (AMD EPYC).", "Together these used 36 vCPU-minutes."]}}